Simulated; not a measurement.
{"defect": "a vacancy of O", "place": "6.8 Å from the electrode's outer plane at interface 1, in the orthorhombic Hf₀.₅Zr₀.₅O₂", "stack": "orthorhombic Hf₀.₅Zr₀.₅O₂ between W(001) electrodes", "series": ["A vacancy of O (3-fold in the interior), in a stack of orthorhombic Hf₀.₅Zr₀.₅O₂ between W(001) electrodes, by its depth"], "model": "The clean cell has 258 atoms and an area of 133 Å², with sides of 11.4 and 11.7 Å. It repeats the electrode and the oxide with no vacuum, so it's a shorted capacitor with two interfaces, whose outer planes of metal are 18.3 Å apart. The electrode is 6 atomic planes of bcc W(001). It's strained by +3.0% and −1.2% in the plane, to fit the oxide, which has r²SCAN's lattice. The oxide has its exact formula, with no further oxygen for the electrode. Its interior is polarised across the layers, from interface 2 towards interface 1, and its planes of Hf and Zr alternate. From interface 1 to 2, its planes of 10 cations have 10, 20, 20, 20, 20, 18 and 12 O atoms before, between and after them. At interface 2 the electrode has drawn O outwards, so that the oxide's outer layers there are rebuilt and have O vacancies of their own. The learned potential PET-MAD annealed its faces from 2200 K, with springs that kept the electrode whole and the layers from mixing. r²SCAN took the lowest of 3 such stacks, tried 14 local disturbances on it (none of the last round lowered it by over 0.06 eV), and relaxed its atoms and period. It is one model, and a real interface has many structures.", "method": "Plane-wave PAW DFT, with waves that fade out about a cutoff of 510 eV and end at 561, a shifted 2×2×1 k-mesh and 0.2 eV of Gaussian smearing, extrapolated to none. The meta-GGA r²SCAN and the screened hybrid HSE06 each relaxed all the atoms, and the meta-GGA LAK is a single point on r²SCAN's structures. Each functional's last run had a search for lower electronic states, and a free spin unless a note says otherwise. A hybrid gives the oxide the widest gap of these, and is the least suited to the metal. The learned potential PET-MAD relaxed 8 starts at this site. r²SCAN relaxed 1 of the resulting forms and the unrelaxed site, and then the lowest with its ions moved as for a higher and a lower charge. HSE06 began from r²SCAN's lowest, from any near rival of another charge, from the unrelaxed site, and with those moves if a level lay near the Fermi level. Before r²SCAN's lowest form was chosen, another learned potential relaxed 64 distortions of the best so far, and r²SCAN relaxed 1 of the new forms that it gave. The lattice is the clean stack's. Every formation energy includes r²SCAN's step to a 4×4×1 mesh, which is +0.00 eV. The oxide's band edges are its bulk's in the same functional, lined up by the potential at its inner atoms. The cell is neutral, so any charge on the defect comes from the electrodes, whose Fermi level sets it. Every value is for this cell's 7.5 × 10¹³ defects per cm², with no correction to a lone defect. Inside the oxide that density favours smaller charges, lowers a positive defect's levels and raises a negative one's. No value has vibrations or temperature.", "known_errors": "Against 10 measured barriers for electrons, in stacks with stoichiometric interfaces, HSE06 was 1.34 eV off on average (42% of their size), mostly too low. That failed our check, as it did no better between like cases than predicting no change. Against 8 measured barriers for electrons, in stacks with oxidised interfaces, HSE06 was 0.80 eV off on average (25% of their size), mostly too low. That failed our check, as it did no better between like cases than predicting no change. A defect's shift of the barrier had the measured sign in 9 of 9 cases in HSE06, as a median over sites, though 7 of those medians were under 0.1 eV. No formation energy or size of a shift was checked. Where this model's barriers differ from a real gate's, a defect inside the oxide can take another charge there, and its energy differs by about its charge times that. In r²SCAN, doubling the cell's area (at one k-point) lowered the formation energies of charged defects inside the oxide by 0.07 to 0.21 eV in HfO₂ (four cases, averaging 3.5% of their mean size) and by 0.4 to 0.5 eV in SiO₂ (three, 23%). It moved two in amorphous Al₂O₃ by −0.1 and +0.7 eV, the second of which had rebuilt the small cell's glass, and two at an interface by up to 0.06 eV. A harder search, from other random starts, agreed within 0.02 eV in 22 of 23 sampled cases, and lowered one O vacancy in a glass by 1.4 eV (23%). Both used only PET-MAD. Further starts from another learned potential lowered 5 of 50 cases by over 0.1 eV, by a median of 0.4 eV (19%) and up to 4.8, and the method says whether this case had those. No search annealed, so a lower form can still be missed, above all in a glass.", "notes": ["In HSE06 charge +1 is only 0.08 eV higher.", "In LAK charge 0 is as low, within 0.01 eV.", "In r²SCAN charge −1 is only 0.04 eV higher."], "conventions": "A formation energy exchanges atoms with O₂ molecules. Edges and peaks count from the Fermi level, and the near atoms' places from the defect, with z rising through the oxide from interface 1 to 2. The barrier runs from the Fermi level to the oxide's conduction edge, and HSE06's is for its own relaxed stack. The bands' shift fades towards a far electrode because the two are shorted. A peak is one in the density of Kohn–Sham states on the oxide's atoms near the defect, between −5 and +2.8 eV, and isn't a charge transition level. An orbital of both spins that lay wholly on those atoms would count as two states. The defect's charge state counts from the clean site, and is inferred from the count of electrons, the spin and the electrode's gain of Bader electrons, where those agree. Other charge states are given if they were found within 0.7 eV in r²SCAN, or 0.35 in HSE06. The electrode's gain is a tenth to four fifths of the charge, since the oxide's polarisation offsets part of it, and its outer layer can take part. The energy of moving this site's O atom elsewhere is the vacancy's formation energy plus that of the O in its new place, in a separate cell with r²SCAN's structure, so the two don't interact. A negative scavenging energy means that the electrode's interior would take it. An O that is added at the interface often takes another's site and pushes that one along it or into the oxide, so its energy depends on this model's structure.", "the_site_in_the_clean_stack_in_r²SCAN": [{"atom": "O143", "bonds_angstrom": ["Hf 2.05", "Hf 2.12", "Zr 2.17"], "bader_charge": -1.36}], "formation_energy_eV": {"HSE06": 6.31, "LAK": 6.44, "r²SCAN": 6.53}, "inferred_charge_state": {"HSE06": "0", "LAK": "−1", "r²SCAN": "0"}, "other_charge_states_found_eV_higher": {"HSE06": {"−1": 0.16, "+1": 0.08}, "LAK": {"+1": 0.21, "0": 0.01}, "r²SCAN": {"+1": 0.11, "−1": 0.04}}, "scavenging_energies_eV": {"between the electrode's inner atoms": {"HSE06": 6.36, "LAK": 6.44, "r²SCAN": 6.14}}, "moving_its_O_to_the_nearer_interface_eV": {"HSE06": 1.64, "LAK": 1.68, "r²SCAN": 1.46}, "electron_barrier_of_the_clean_interface_eV": {"HSE06": 1.14, "LAK": 0.78, "r²SCAN": 0.76}, "agreement_of_the_functionals": {"formation_energy": "the same sign in all, with a spread of 0.22 eV, or 3% of its mean size"}, "relaxed_structure": {"HSE06": {"bonds_angstrom": {"Hf152": {"O142": 2.07, "O171": 2.11, "O159": 2.11, "O134": 2.14, "O163": 2.17, "O129": 2.19}, "Hf155": {"O144": 2.0, "O164": 2.06, "O174": 2.09, "O137": 2.1, "O167": 2.21, "O133": 2.32}, "Zr123": {"O111": 2.02, "O107": 2.08, "O131": 2.12, "O102": 2.2, "O137": 2.23, "O114": 2.26}}, "distances_across_the_vacancy_angstrom": {"Hf155–Zr123": {"now": 3.52, "clean": 3.48}, "Hf152–Zr123": {"now": 3.87, "clean": 3.72}, "Hf152–Hf155": {"now": 3.88, "clean": 3.74}}, "largest_move_of_a_host_atom_angstrom": {"within 5 Å": 0.36, "beyond": 0.21}, "near_atoms_angstrom": {"Hf152": [-1.99, -0.09, 0.81], "Hf155": [1.72, 1.03, 0.79], "Zr123": [0.65, -1.02, -1.86], "O137": [2.33, -0.51, -0.49], "O144": [0.66, 2.58, 0.12], "O142": [-1.76, -2.01, 0.07], "O134": [-2.06, 1.7, -0.36], "O174": [0.54, 1.02, 2.52], "O111": [-1.32, -0.86, -2.3], "O131": [0.87, -2.64, -0.51], "Zr124": [-0.38, 2.29, -1.64], "O171": [-1.23, -0.99, 2.56], "O167": [2.31, -0.71, 2.03], "O114": [0.32, 0.8, -3.17], "O163": [-2.18, 1.61, 2.15], "Zr183": [0.64, -1.01, 3.33], "O162": [0.8, -2.89, 2.05], "O129": [-3.67, -0.39, -0.57], "O107": [2.36, -0.67, -2.98], "O133": [3.33, 1.97, -0.59], "O164": [3.26, 1.77, 1.94], "O159": [-3.67, -0.58, 1.99], "O102": [0.87, -2.78, -3.15]}}, "r²SCAN": {"bonds_angstrom": {"Hf152": {"O142": 2.07, "O159": 2.1, "O171": 2.11, "O134": 2.13, "O163": 2.17, "O129": 2.2}, "Hf155": {"O144": 2.0, "O164": 2.05, "O174": 2.09, "O137": 2.1, "O167": 2.22, "O133": 2.3}, "Zr123": {"O111": 2.02, "O107": 2.07, "O131": 2.12, "O102": 2.22, "O137": 2.22, "O114": 2.3}}, "distances_across_the_vacancy_angstrom": {"Hf155–Zr123": {"now": 3.52, "clean": 3.48}, "Hf152–Zr123": {"now": 3.88, "clean": 3.71}, "Hf152–Hf155": {"now": 3.9, "clean": 3.75}}, "largest_move_of_a_host_atom_angstrom": {"within 5 Å": 0.37, "beyond": 0.22}}, "r²SCAN's other form, which is the lowest in LAK": {"bonds_angstrom": {"Hf152": {"O142": 2.06, "O171": 2.12, "O159": 2.12, "O134": 2.13, "O163": 2.17, "O129": 2.21}, "Hf155": {"O144": 2.0, "O164": 2.1, "O174": 2.12, "O137": 2.13, "O167": 2.24, "O133": 2.32}, "Zr123": {"O111": 2.03, "O107": 2.09, "O131": 2.14, "O137": 2.23, "O114": 2.33, "O102": 2.41}}, "distances_across_the_vacancy_angstrom": {"Hf155–Zr123": {"now": 3.34, "clean": 3.48}, "Hf152–Zr123": {"now": 3.77, "clean": 3.71}, "Hf152–Hf155": {"now": 3.83, "clean": 3.75}}, "broken_bonds_angstrom": {"O100–Zr124": 2.95}, "largest_move_of_a_host_atom_angstrom": {"within 5 Å": 0.44, "beyond": 0.29}}}, "other_minima_without_the_electronic_search": {"HSE06": [{"eV_higher": 0.08, "spin_in_the_oxide_muB": 1.0}, {"eV_higher": 0.16, "spin_in_the_oxide_muB": 0.9}], "r²SCAN": [{"eV_higher": 0.04, "spin_in_the_oxide_muB": 0.9}, {"eV_higher": 0.11, "spin_in_the_oxide_muB": 1.0}, {"eV_higher": 0.17}, {"eV_higher": 0.4}]}, "electrons": {"HSE06": {"oxide_edges_nearest_the_defect_in_the_clean_stack_eV": {"valence": -4.28, "conduction": 1.28}, "those_edges_as_the_layer_of_defects_shifts_them_eV": {"valence": -4.31, "conduction": 1.26}, "peaks_that_it_adds_in_that_gap": [{"eV": -1.13, "state": "filled", "states_on_the_near_atoms": 1.7, "mostly_on": ["Zr123", "Zr124", "Hf155", "Hf152"]}, {"eV": 0.77, "state": "empty", "states_on_the_near_atoms": 1.4, "mostly_on": ["Zr124", "Zr123", "Hf155"]}], "bader_electrons_gained_by_the_electrode": -0.01, "bader_charges": {"Hf152": 2.6, "Hf155": 2.52, "Zr123": 2.18}, "their_changes_from_the_clean_stack": {"Hf152": -0.18, "Hf155": -0.25, "Zr123": -0.54}, "spin_on_the_near_atoms_muB": 0.0, "shift_of_the_oxide's_bands_eV_by_distance_from_that_interface": {"4 Å": 0.0, "7 Å": -0.03, "10 Å": -0.03, "12 Å": -0.02, "14 Å": -0.02}}, "LAK": {"oxide_edges_nearest_the_defect_in_the_clean_stack_eV": {"valence": -3.62, "conduction": 0.95}, "those_edges_as_the_layer_of_defects_shifts_them_eV": {"valence": -3.51, "conduction": 1.06}, "peaks_that_it_adds_in_that_gap": [{"eV": -1.08, "state": "filled", "states_on_the_near_atoms": 1.3, "mostly_on": ["Zr123", "Zr124", "Hf155", "Hf152"]}, {"eV": -0.36, "state": "filled", "states_on_the_near_atoms": 0.8, "mostly_on": ["Zr123", "Hf155", "Zr124", "Hf152"]}, {"eV": 0.55, "state": "empty", "states_on_the_near_atoms": 0.7, "mostly_on": ["Zr123", "Hf155", "Zr124", "Hf152"]}], "bader_electrons_gained_by_the_electrode": -0.23, "bader_charges": {"Hf152": 2.56, "Hf155": 2.41, "Zr123": 1.98}, "their_changes_from_the_clean_stack": {"Hf152": -0.23, "Hf155": -0.37, "Zr123": -0.73}, "spin_on_the_near_atoms_muB": 0.79, "shift_of_the_oxide's_bands_eV_by_distance_from_that_interface": {"4 Å": 0.1, "7 Å": 0.11, "10 Å": 0.09, "12 Å": 0.08, "14 Å": 0.04}}, "r²SCAN": {"oxide_edges_nearest_the_defect_in_the_clean_stack_eV": {"valence": -3.53, "conduction": 0.92}, "those_edges_as_the_layer_of_defects_shifts_them_eV": {"valence": -3.55, "conduction": 0.9}, "peaks_that_it_adds_in_that_gap": [{"eV": -0.89, "state": "filled", "states_on_the_near_atoms": 1.7, "mostly_on": ["Zr124", "Zr123", "Hf155", "Hf152"]}, {"eV": 0.43, "state": "empty", "states_on_the_near_atoms": 1.4, "mostly_on": ["Zr123", "Zr124", "Hf155"]}], "bader_electrons_gained_by_the_electrode": 0.01, "bader_charges": {"Hf152": 2.55, "Hf155": 2.47, "Zr123": 2.2}, "their_changes_from_the_clean_stack": {"Hf152": -0.19, "Hf155": -0.26, "Zr123": -0.47}, "spin_on_the_near_atoms_muB": 0.0, "shift_of_the_oxide's_bands_eV_by_distance_from_that_interface": {"4 Å": 0.01, "7 Å": -0.02, "10 Å": -0.02, "12 Å": -0.02, "14 Å": -0.02}}}, "run_times": ["search of the defect's forms with the learned potential PET-MAD, 3 runs (257 to 259 atoms): 217 to 577 s each on 16 vCPUs (AMD EPYC).", "relaxation with r²SCAN, 16 runs (258 to 259 atoms): 137 to 1,366 s each on 16 vCPUs (AMD EPYC, Intel Xeon).", "single point with r²SCAN, 9 runs (257 to 259 atoms): 323 to 3,738 s each on 32 vCPUs (AMD EPYC, Intel Xeon).", "relaxation with r²SCAN, 5 runs (257 atoms): 611 to 1,992 s each on 32 vCPUs (AMD EPYC, Intel Xeon).", "relaxations with a learned potential, and not DFT, 3 runs (257 to 259 atoms): 5 to 9 s each on one shared H100.", "single point with r²SCAN (257 atoms): 121 s on one H200.", "single point with HSE06, 2 runs (258 to 259 atoms): 244 to 408 s each on one H100.", "relaxation with HSE06, 7 runs (257 to 258 atoms): 38 to 171 s each on one H200.", "single point with HSE06, 5 runs (257 to 259 atoms): 208 to 251 s each on one H200.", "single point with LAK, 6 runs (257 to 259 atoms): 1,555 to 3,836 s each on 32 vCPUs (AMD EPYC, Intel Xeon).", "survey of an interstitial's places with the learned potential PET-MAD, 2 runs (259 atoms): 132 to 194 s each on 16 vCPUs (AMD EPYC).", "single point with PBEsol, 3 runs (258 to 259 atoms): 696 to 1,032 s each on 32 vCPUs (AMD EPYC, Intel Xeon)."]}